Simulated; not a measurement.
{"formula": "RbK3Ag2Sb2", "space_group": "Pm", "property": "Mössbauer parameters", "of": {"nucleus": "121Sb"}, "method": {"name": "r²SCAN+rVV10", "program": "dft", "known_error": "In our tests its isomer shifts missed 16 measured ones by 0.5 mm/s on average, and its quadrupole couplings missed 83 measured ones of various elements, three of them Sb's, by 10% in the median."}, "notes": ["The parameters are for atoms at rest. Velocities are for the γ ray of 37.13 keV. The coupling is eQVzz, for the ground level's tabulated quadrupole moment Q of −543 mb (Stone, IAEA, INDC(NDS)-0833, 2021). A site's number counts its element's sites in the structure's order.", "The isomer shift is against InSb, from the density at the nucleus by a straight line that is fitted to the measured shifts of 16 sites. In our tests that line put InSb itself at +0.47 mm/s, and not at zero. How well it ranks similar crystals hasn't been tested.", "Spin–orbit coupling is left out, which can move the gradients at and beside Sb. In our tests it moved some heavy elements' by next to nothing, and Bi's in Bi₂Se₃ by over half.", "Where the asymmetry is near 1, the signs and Vzz's axis say little.", "The remaining notes are on the crystal's structure and ground state.", "The gap in r²SCAN+rVV10 is typically 20 to 30% too narrow, by our tests."], "values": {"sites": {"Sb1": {"isomer_shift_mm_per_s": 1.11, "quadrupole_coupling_mm_per_s": 4.61, "Vzz_1e21_V_per_m2": -10.5, "asymmetry": 0.47, "Vzz_axis": "at 85° to its shortest bond (to Ag)"}, "Sb2": {"isomer_shift_mm_per_s": 1.1, "quadrupole_coupling_mm_per_s": -3.74, "Vzz_1e21_V_per_m2": 8.53, "asymmetry": 0.85, "Vzz_axis": "at 35° to its shortest bond (to Ag)"}}, "mean_isomer_shift_mm_per_s": 1.11}, "structure": {"cell": {"a": 6.56, "b": 6.246, "c": 6.87, "beta": 103.38}, "sites": [["Rb", "1a", 0, 0, 0], ["K", "1a", 0.3507, 0, 0.6641], ["K", "1b", 0.0692, 0.5, 0.3552], ["K", "1b", 0.7209, 0.5, 0.6909], ["Ag", "2c", 0.5384, 0.2504, 0.1785], ["Sb", "1a", 0.7931, 0, 0.4493], ["Sb", "1b", 0.2802, 0.5, 0.9099]], "relaxed_in": "r²SCAN+rVV10", "starting_structure": "a calculated one from the Open Quantum Materials Database"}, "ground_state": {"method": "r²SCAN+rVV10", "program": "dft", "energy_above_hull_meV_per_atom": 3, "magnetic_order": "none"}, "notes_on_the_results": {"notes": ["By Löwdin's projections, Sb1's valence shell holds 1.73 s and 4.56 p electrons, of which the p orbital along the axis of Vzz holds 1.63 electrons, and the two across it 1.46 each on average; Sb2's valence shell holds 1.74 s and 4.55 p electrons, of which the p orbital along the axis of Vzz holds 1.43 electrons, and the two across it 1.56 each on average. These counts move charge from anions to cations, so they compare only between sites with like neighbours, and to about 0.03 electron. In our tests an imbalance of under 0.2 electron followed the gradient poorly. In a few test crystals an s electron was worth about −19 mm/s of shift, and a p electron +1."]}, "run_times": {"this_property": ["r²SCAN+rVV10 single point with electric field gradients (8 atoms, 150 k-points): 48 s on 4 vCPUs (Intel Xeon).", "r²SCAN+rVV10 single point (8 atoms, 150 k-points): 59 s on 4 vCPUs (Intel Xeon).", "Together these used 7.1 vCPU-minutes."]}}